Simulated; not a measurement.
{"formula": "Ca4AgAu2", "space_group": "Cm", "property": "electric field gradients and quadrupole couplings", "method": {"name": "r²SCAN", "program": "dft", "known_error": "These runs use's own PAW data, which differ from the ground state's."}, "notes": ["The gradients are for atoms at rest. Vzz is the tensor's principal value of largest size. A coupling is the size of eQVzz/h, for the isotope's tabulated quadrupole moment Q (Stone, IAEA, INDC(NDS)-0833, 2021). A site's number counts its element's sites in the structure's order.", "Spin–orbit coupling is left out, which can move the gradients at and beside Au. In our tests it moved some heavy elements' by next to nothing, and Bi's in Bi₂Se₃ by over half."], "caution": "Some of these results are doubtful; see the notes after them.", "structure": {"cell": {"a": 11.74, "b": 9.154, "c": 7.952, "beta": 109.73}, "sites": [["Ca", "2a", 0, 0, 0], ["Ca", "2a", -0.001, 0, 0.4902], ["Ca", "2a", 0.4927, 0, 0.4879], ["Ca", "2a", 0.494, 0, 0.9967], ["Ca", "4b", 0.2185, 0.2441, 0.3551], ["Ca", "4b", 0.2277, 0.2437, 0.855], ["Ag", "2a", 0.7768, 0, 0.1298], ["Ag", "2a", 0.7815, 0, 0.6374], ["Au", "2a", 0.2733, 0, 0.1283], ["Au", "2a", 0.2821, 0, 0.6363], ["Au", "4b", 0.4392, 0.2522, 0.2162]], "relaxed_in": "r²SCAN", "starting_structure": "a calculated one from the Alexandria database"}, "values": {"sites": {"Ca1": {"Vzz_1e21_V_per_m2": -1.46, "asymmetry": 0.41, "isotope": "43Ca", "quadrupole_coupling_size_MHz": 1.45, "highest_NQR_line_MHz": 0.304}, "Ca2": {"Vzz_1e21_V_per_m2": -0.85, "asymmetry": 0.46, "isotope": "43Ca", "quadrupole_coupling_size_MHz": 0.84, "highest_NQR_line_MHz": 0.176}, "Ca3": {"Vzz_1e21_V_per_m2": 0.71, "asymmetry": 0.8, "isotope": "43Ca", "quadrupole_coupling_size_MHz": 0.696, "highest_NQR_line_MHz": 0.139}, "Ca4": {"Vzz_1e21_V_per_m2": -1.03, "asymmetry": 0.83, "isotope": "43Ca", "quadrupole_coupling_size_MHz": 1.01, "highest_NQR_line_MHz": 0.201}, "Ca5": {"Vzz_1e21_V_per_m2": 0.94, "asymmetry": 0.37, "isotope": "43Ca", "quadrupole_coupling_size_MHz": 0.929, "highest_NQR_line_MHz": 0.196}, "Ca6": {"Vzz_1e21_V_per_m2": 2.85, "asymmetry": 0.27, "isotope": "43Ca", "quadrupole_coupling_size_MHz": 2.81, "highest_NQR_line_MHz": 0.599}, "Ag1": {"Vzz_1e21_V_per_m2": 3.52, "asymmetry": 0.68}, "Ag2": {"Vzz_1e21_V_per_m2": 1.31, "asymmetry": 0.36}, "Au1": {"Vzz_1e21_V_per_m2": 8.11, "asymmetry": 0.5, "Vzz_axis": "at 84° to its shortest bond (to Au)", "isotope": "197Au", "quadrupole_coupling_size_MHz": 107, "highest_NQR_line_MHz": 55.8}, "Au2": {"Vzz_1e21_V_per_m2": -4.74, "asymmetry": 0.55, "Vzz_axis": "towards a neighbouring Ca", "isotope": "197Au", "quadrupole_coupling_size_MHz": 62.7, "highest_NQR_line_MHz": 32.9}, "Au3": {"Vzz_1e21_V_per_m2": 11.4, "asymmetry": 0.37, "Vzz_axis": "along c", "isotope": "197Au", "quadrupole_coupling_size_MHz": 151, "highest_NQR_line_MHz": 77.3}}}, "ground_state": {"method": "r²SCAN", "program": "dft", "energy_above_hull_meV_per_atom": 47, "magnetic_order": "none"}, "notes_on_the_results": {"notes": ["At Au1, a coarser mesh of k-points changes the gradient by 5%.", "At Au2, a coarser mesh of k-points changes the gradient by 6%.", "By Löwdin's projections in the DFT code, Au1's d orbitals hold 9.69 electrons, and dxy + dx²−y² − (dxz + dyz)/2 − dz² is −0.01, with z along the axis of Vzz; Au2's d orbitals hold 9.71 electrons, and dxy + dx²−y² − (dxz + dyz)/2 − dz² is 0.00, with z along the axis of Vzz; Au3's d orbitals hold 9.70 electrons, and dxy + dx²−y² − (dxz + dyz)/2 − dz² is 0.00, with z along the axis of Vzz. These counts move charge from anions to cations, so they compare only between sites with like neighbours, and to about 0.03 electron. A positive imbalance makes Vzz more positive, but uneven p orbitals, which aren't counted, often outweigh it.", "The gradient at Au1, Au2 and Au3 is less sure than the known error says. Those of linear gold(I) were 11 to 38% too small, and those of square-planar gold(III) up to 1.9 mm/s off, most of all where the measured one is near zero.", "At Ca1, Ca2, Ca3, Ca4, Ca5, Ca6, Ag1 and Ag2, a coarser mesh of k-points may change the gradient by up to a quarter, or by 0.04 × 10²¹ V/m² where it is small.", "Where the asymmetry is near 1, Vzz's sign and axis say little."]}, "run_times": {"this_property": ["r²SCAN single point with electric field gradients (14 atoms, 540 k-points): 71 s on 16 vCPUs (Intel Xeon).", "r²SCAN single point with electric field gradients on a coarser k-mesh as a check (14 atoms, 245 k-points): 1.7 min on 4 vCPUs (Intel Xeon).", "r²SCAN single point (14 atoms, 245 k-points): 41 s on 16 vCPUs (AMD EPYC).", "Together these used 37 vCPU-minutes."]}}